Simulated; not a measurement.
{"formula": "AgGaTeS", "space_group": "I2_12_12_1", "property": "lattice thermal conductivity", "of": {"temperature_K": 300}, "method": {"name": "harmonic phonons by finite displacements in r²SCAN+rVV10", "program": "Our DFT code for the forces and phonopy 4.13 for the interpolation, with our own scripts for the force constants and sums", "known_error": "In our tests of r²SCAN, 11 of 136 crystals with a measured structure had an imaginary mode, and in 7 crystals whose lowest mode was at 20i to 73i cm⁻¹, VASP's lay within 9 cm⁻¹ of it."}, "notes": ["The values leave out spin–orbit coupling.", "The remaining notes are on the crystal's structure and ground state.", "r²SCAN+rVV10 puts Cu's and Ag's filled d levels too high, so such a compound's gap is typically 0.6 to 1.1 eV too narrow, and can close."], "caution": "Some of these results are doubtful; see the notes after them.", "values": {"conductivity_W_per_m_K": null}, "structure": {"cell": {"a": 5.803, "b": 6.272, "c": 11.094}, "sites": [["Ag", "4c", 0, 0.25, 0.0898], ["Ga", "4c", 0, 0.25, 0.6168], ["Te", "4a", 0.2521, 0, 0.25], ["S", "4b", 0.25, 0.5513, 0]], "relaxed_in": "r²SCAN+rVV10", "starting_structure": "a calculated one from the Open Quantum Materials Database"}, "ground_state": {"method": "r²SCAN+rVV10", "program": "our DFT code", "energy_above_hull_meV_per_atom": 34, "magnetic_order": "none"}, "notes_on_the_results": {"notes": ["No conductivity was calculated, since the Boltzmann equation needs every phonon to be real.", "There are imaginary modes at 1 of the 5 wavevectors that were calculated. The lowest calculated mode is 17i cm⁻¹ at Γ. It has 72% of its kinetic energy on Ag and 16% on Te. Ag moves furthest. So the crystal would probably distort at 0 K, unless zero-point motion prevents it. Heat can make such a structure stable, which harmonic phonons can't show."]}, "run_times": {"this_property": ["Our DFT code, r²SCAN+rVV10 single point, 15 runs (8 atoms, 128 k-points): 23 to 39 s each on 4 vCPUs (AMD EPYC), summing to 7.5 min.", "Our DFT code, r²SCAN+rVV10 single point, 44 runs (16 atoms, 64 k-points): 15 to 35 s each on 16 vCPUs (AMD EPYC), summing to 14 min.", "Our DFT code, r²SCAN DFPT permittivity and Born charges with their ground state (8 atoms, 128 k-points, 432-point k-mesh for the density and further k-points of its own for the field's response): 66 s on 16 vCPUs (AMD EPYC).", "phonopy, phonon spectrum and thermal properties from given force constants (8 atoms): 2 s on 4 vCPUs (AMD EPYC).", "phonopy, phonon density of states from given force constants (8 atoms): 2 s on 4 vCPUs (AMD EPYC).", "Together these used 4.5 vCPU-hours."]}}